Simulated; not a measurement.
{"formula": "CsYSnTe3", "space_group": "P2_1/m", "property": "Bader charges", "method": {"name": "r²SCAN+rVV10, with Bader's analysis of the density", "program": "our DFT code", "known_error": "In our tests on over 100 crystals, our DFT code's and VASP's mean charges of an element differed by 0.01 e in the median, and by about 0.3 e at most, in perchlorates, where our DFT code's match a calculation with all the electrons."}, "notes": ["Sites are numbered by element in the order of the structure's list, and are given only where an element's atoms differ by 0.05 e or more.", "A Bader charge is not an oxidation state: in a salt it's usually smaller, and in an alloy it also counts how the atoms share the space.", "Our own script averages the atoms' charges, and gives any maximum of the density on a bond between two like atoms of a non-metal or metalloid to those atoms.", "The values leave out spin–orbit coupling.", "The remaining notes are on the crystal's structure and ground state.", "Without spin–orbit coupling, a narrow gap in r²SCAN+rVV10 of a compound of Sb, Te, Hg or Tl can be too wide as well as too narrow.", "With spin–orbit coupling a gap in r²SCAN+rVV10 is usually too narrow, so it needn't be nearer the real one than the gap without."], "structure": {"cell": {"a": 9.72, "b": 4.41, "c": 12.057, "beta": 111.34}, "sites": [["Cs", "2e", 0.2224, 0.25, 0.2711], ["Y", "2e", 0.6296, 0.25, 0.1557], ["Sn", "2e", 0.1276, 0.25, 0.5539], ["Te", "2e", 0.1278, 0.25, 0.7891], ["Te", "2e", 0.6039, 0.25, 0.8965], ["Te", "2e", 0.6579, 0.25, 0.4233]], "relaxed_in": "r²SCAN+rVV10", "starting_structure": "a calculated one from the Alexandria database"}, "values": {"mean_charges_e": {"Cs": 0.78, "Y": 1.87, "Sn": 0.51, "Te": -1.05}, "charges_of_unlike_sites_e": {"Te1": -1.02, "Te2": -1.28, "Te3": -0.86}, "mean_basin_volumes_Å3": {"Cs": 39.7, "Y": 16.4, "Sn": 27.5, "Te": 49.3}}, "ground_state": {"method": "r²SCAN+rVV10", "program": "our DFT code", "energy_above_hull_meV_per_atom": 6, "magnetic_order": "none"}, "notes_on_the_results": {"notes": ["The basins leave out 4% of the cell, where the density is under 0.001 electrons per bohr³."]}, "run_times": {"this_property": ["Our DFT code, r²SCAN+rVV10 single point with Bader charges (12 atoms, 72 k-points): 15 s on 16 vCPUs (AMD EPYC)."]}}